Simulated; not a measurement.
{"formula": "HfCoSb", "space_group": "F-43m", "property": "the elastic constants, and the bulk, shear and Young's moduli", "method": {"name": "small strains, starting from the crystal as relaxed in vdW-DF3-opt2", "program": "VASP 6.6.1", "run_in": "vdW-DF3-opt2", "as_run": ["VASP strained the relaxed crystal, in vdW-DF3-opt2."], "in_general": "The cell is strained slightly along each independent direction, its atoms are relaxed, and the elastic constants are read from the stresses, in the ground state's own method and magnetic order. The moduli are Hill's means for a dense polycrystal at 0 K. They say how a perfect crystal gives at first, and nothing of when it yields or breaks. Our DFT code, VASP or ABINIT gives the forces and stresses, and our own scripts fit the constants to them. Outside our DFT code they also relax the atoms, and they correct VASP's stress for its cutoff."}, "notes": ["VASP strained the relaxed crystal, in vdW-DF3-opt2."], "values": {"bulk_modulus_in_GPa": 149, "shear_modulus_in_GPa": 85, "Young's_modulus_in_GPa": 214}, "structure": {"cell": {"a": 6.025}, "sites": [["Hf", "4a", 0, 0, 0], ["Co", "4c", 0.25, 0.25, 0.25], ["Sb", "4b", 0.5, 0.5, 0.5]], "relaxed_in": "vdW-DF3-opt2", "starting_structure": "a calculated one from the Open Quantum Materials Database"}, "notes_on_the_results": {"notes": ["Elastic constants in GPa (atoms relaxed under strains of about 1%): C₁₁ = 286, C₁₂ = 80.9, C₄₄ = 74.5.", "A polycrystal, by Hill's mean: bulk modulus 149 GPa, shear modulus 84.7 GPa, Young's modulus 214 GPa, Poisson's ratio 0.26."]}, "run_times": {"this_calculation": ["The learned potential PET-OMat, finite-difference Hessian to precondition DFT's relaxation, 2 runs (3 atoms): 10 s each on 4 vCPUs (AMD EPYC).", "VASP, vdW-DF3-opt2 relaxation in a fixed cell for the elastic constants, 2 runs (3 atoms, 7×7×7 k-mesh, 2 steps): 68 to 76 s each on 16 vCPUs (AMD EPYC).", "Together these used 40 vCPU-minutes."]}}